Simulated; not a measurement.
{"material": "amorphous SiO₂/largely crystalline HfO₂ with an oxide layer of 75% P and 25% Nd", "family": "dipole layers between amorphous silica and largely crystalline hafnia", "design": {"dopant": "P", "codopant": "Nd", "share": 25}, "added_cations_1e14_per_cm2": {"Nd": 1.81, "P": 5.44}, "method": "Learned potentials made this structure. NEP89 quenched the two films, and PET-MAD relaxed them, and then, with every mass set to 25 u, melted the middle of the stack at 5000 K, held it at 3200 K for 4.5 ps, cooled it to 1400 K in 9 ps and then to 100 K, and relaxed it. r²SCAN in our DFT code at 500 eV (PAW, Γ point, dipole correction) then relaxed it for up to 12 steps, towards 0.12 eV/Å. Atoms tagged 0 stayed where the potentials put them, and those tagged 2 moved as one body. The undoped stacks' and crystalline oxides' values were calculated beforehand in our DFT code, with the same PAW files. A threshold shift is the vacuum step of a blank, which is the same stack with a layer of HfO₂, less this stack's. The learned potential is poor for open 4f shells, so it melted La in place of Nd, and only the DFT relaxation tells the two apart. There Nd is trivalent, with its 4f electrons held in the core, so their levels are left out of the gap. In trials with P alone, no chain of bonds joined the silica to the hafnia in 3 of 16 cells. The shift of such a cell is that of two separate faces with the oxide between them, and not of a bonded gate stack.", "check_against_measurements": "This method missed its check: for six elements, differences between mean shifts were 0.32 V off, where 0.25 was allowed and predicting no change gives 0.44. That supports a large change's direction, and not its size. The other quantities are unchecked. No measured shift was compared for Nd. No measured shift was compared for P.", "limits": "There is no silicon channel, gate metal or fixed charge, and the layer was put at the interface by hand. The potentials have no explicit long-range electrostatics. PET-MAD's energies favour large dipoles more than r²SCAN's do, so it probably exaggerates differences between layers. The slab's free faces can set its gap. The melt's height is fixed by an assumed volume for each oxide, which the added thickness mostly repeats.", "note": "This is one small glass. Its step scatters from glass to glass by 0.6 to 1.2 V, depending on the layer, so only the mean of many is a prediction. A state's shares are as our DFT code divides it among the atoms, and another division would give other shares.", "caution": "Some of these results are doubtful; see the notes after them.", "zero_of_the_shifts": "The blank only adds HfO₂ to HfO₂, which should shift nothing, yet its vacuum step lies 0.26 ± 0.05 V from that of the stack with no layer, for an unknown cause. So the zero of these shifts is unsure by about that much, and those from the blank were mostly more negative than the measured ones.", "threshold_shift_of_all_cells_V": {"mean": -0.706, "standard_error": 0.099, "cells": 126, "mean_from_the_stack_with_no_layer": -0.432}, "r2SCAN": {"vacuum_step_hafnia_less_silica_eV": 0.165, "slab_gap_eV": 3.719, "highest_filled_state_shares": {"O": 0.96, "Si": 0.0, "Hf": 0.04, "Nd": 0.0, "P": 0.0}, "lowest_empty_state_shares": {"O": 0.51, "Si": 0.09, "Hf": 0.39, "Nd": 0.01, "P": 0.01}, "threshold_shift_V": -1.504, "largest_force_left_eV_per_angstrom": 0.514, "dopants": {"Nd": {"effective_coordination_number": 4.53, "oxygen_bond_angstrom": 2.321, "share_of_its_oxygens_on_Si": 0.2, "share_of_its_oxygens_on_Hf": 0.6}, "P": {"effective_coordination_number": 3.94, "oxygen_bond_angstrom": 1.539, "share_of_its_oxygens_on_Si": 0.13, "share_of_its_oxygens_on_Hf": 0.65}}, "Si_O_Si_bridges": 45, "oxygens_on_one_Si": 6, "O_O_bonds": 0}, "structure_from_the_learned_potentials": {"cell_angstrom": [10.5, 10.5, 31.0], "elements": "O Si O O O O Si O O O Si O O O Si O O Si O Si O Si O O O Si O Si Si O Si Si O O O O Si O O O O O Si O O O O O Si Si Si Si O O O O O O O O Si O O Si Si Si O O Si O Si O Hf O O O Hf Hf Hf O O O Hf Hf O O O Hf Hf O O Hf O O O O Hf O O Hf Hf Hf O O O O O O Hf O Hf O O O O O Hf O Hf Hf O Hf O Hf O O O O O O Hf O Hf O O O O O Hf Hf O O O O O O O O Nd P P P O O O O P O Nd O O P O O O O P O O O", "tags": "10101111011001011011101010001011110111000010000100101010010000010110110022222221112212211212111112211222112221112121212121212121221122121211121111111111111111111111111111", "positions_angstrom": [[7.073, 2.857, 13.934], [9.276, 6.598, 9.127], [1.322, 10.425, 10.706], [2.996, 5.014, 5.41], [7.145, 2.261, 11.386], [7.943, 9.004, 12.8], [9.711, 5.782, 11.916], [10.221, 0.306, 12.804], [1.563, 6.036, 7.141], [8.788, 6.234, 10.634], [0.108, 0.83, 11.31], [9.256, 2.443, 7.695], [2.486, 1.594, 9.135], [8.211, 0.456, 14.426], [8.118, 1.306, 7.584], [9.182, 0.659, 10.57], [4.309, 5.821, 12.376], [5.619, 5.34, 8.681], [3.783, 0.724, 11.388], [2.799, 0.357, 10.148], [9.198, 5.073, 13.223], [3.418, 9.474, 7.664], [4.804, 3.248, 12.367], [8.483, 7.932, 8.609], [5.755, 0.882, 13.243], [4.455, 5.193, 6.113], [5.246, 6.572, 5.751], [1.819, 4.564, 6.478], [6.796, 1.318, 14.436], [4.248, 5.209, 7.771], [4.385, 0.174, 12.776], [1.11, 3.698, 10.552], [2.612, 4.299, 13.564], [0.414, 4.976, 11.218], [0.328, 7.123, 9.074], [6.732, 10.106, 10.86], [9.062, 9.918, 13.532], [2.693, 3.968, 10.935], [0.644, 3.569, 8.982], [4.739, 2.2, 7.827], [10.146, 8.079, 6.7], [4.772, 8.794, 7.088], [6.571, 8.906, 11.926], [6.522, 4.073, 8.162], [7.016, 1.912, 6.55], [3.622, 9.763, 9.267], [6.17, 6.789, 8.209], [5.05, 9.11, 12.599], [5.922, 2.996, 7.071], [5.887, 7.631, 6.836], [7.585, 0.965, 10.52], [8.675, 8.676, 7.183], [3.256, 10.391, 13.857], [8.685, 10.321, 7.232], [0.612, 2.356, 11.33], [0.257, 4.085, 6.374], [2.465, 3.141, 6.999], [10.272, 7.276, 12.43], [2.119, 8.528, 7.517], [7.323, 1.287, 8.998], [10.026, 3.853, 7.828], [3.101, 0.407, 6.931], [5.366, 3.873, 5.811], [5.77, 5.907, 11.629], [0.922, 7.451, 7.58], [6.449, 3.258, 12.474], [6.797, 4.819, 12.217], [9.201, 5.213, 8.228], [3.583, 4.324, 12.252], [5.328, 5.302, 10.212], [3.167, 1.871, 7.679], [7.318, 8.254, 6.346], [9.696, 2.361, 24.06], [8.342, 9.365, 25.521], [3.091, 5.861, 25.531], [8.341, 5.86, 25.522], [9.709, 5.86, 24.054], [7.04, 4.108, 25.16], [9.709, 9.362, 24.052], [9.992, 3.404, 16.388], [6.842, 5.886, 14.97], [3.334, 7.271, 17.974], [1.794, 7.611, 25.16], [7.046, 7.612, 25.152], [1.376, 3.886, 20.961], [8.283, 0.625, 23.57], [5.892, 2.363, 25.588], [8.559, 0.599, 21.464], [0.59, 10.401, 19.273], [3.033, 4.103, 23.579], [8.873, 7.4, 17.06], [1.787, 0.613, 25.168], [4.12, 0.689, 19.801], [9.273, 0.217, 19.665], [6.746, 1.062, 21.133], [5.328, 8.892, 18.173], [5.474, 5.295, 16.076], [0.639, 2.361, 25.59], [5.562, 4.109, 23.776], [4.997, 0.041, 17.05], [5.367, 2.152, 20.202], [4.457, 5.861, 24.058], [0.313, 4.109, 23.777], [5.901, 5.866, 25.58], [9.734, 5.833, 21.737], [9.489, 2.345, 21.86], [3.045, 7.613, 23.576], [5.561, 0.615, 23.776], [4.445, 2.362, 24.067], [3.976, 6.519, 15.322], [2.167, 6.702, 16.434], [4.24, 5.86, 21.996], [5.902, 9.36, 25.582], [1.397, 1.208, 20.437], [5.572, 7.613, 23.764], [3.134, 0.427, 17.054], [7.04, 0.614, 25.159], [5.088, 9.235, 15.526], [4.456, 9.363, 24.06], [0.111, 7.626, 21.285], [3.083, 2.364, 25.548], [3.418, 7.614, 21.395], [8.284, 4.102, 23.572], [3.24, 4.221, 21.4], [0.65, 5.865, 25.584], [1.775, 6.564, 21.129], [3.09, 9.364, 25.532], [4.044, 2.313, 21.904], [0.313, 0.616, 23.777], [3.032, 0.625, 23.581], [10.023, 3.996, 20.91], [4.134, 9.392, 21.97], [1.788, 4.108, 25.167], [8.333, 2.363, 25.539], [2.339, 8.533, 15.688], [0.324, 7.612, 23.767], [6.123, 1.2, 15.834], [8.296, 7.613, 23.566], [2.97, 0.471, 21.373], [3.843, 8.342, 14.396], [9.643, 9.335, 21.947], [0.649, 9.358, 25.583], [4.334, 3.851, 19.854], [6.844, 3.881, 16.984], [4.785, 7.308, 19.947], [8.385, 2.02, 17.67], [6.405, 7.37, 11.48], [5.954, 1.746, 18.182], [8.973, 5.382, 15.454], [4.796, 7.49, 18.444], [2.798, 3.735, 15.036], [0.574, 7.72, 13.67], [0.593, 6.68, 14.792], [0.317, 1.412, 17.696], [5.646, 6.423, 17.743], [0.304, 9.062, 17.575], [7.07, 2.826, 18.059], [2.1, 4.693, 16.006], [1.503, 0.27, 15.632], [9.962, 3.509, 18.917], [10.135, 8.89, 14.304], [10.078, 7.708, 17.894], [9.836, 7.798, 19.438], [1.733, 9.126, 20.652], [1.936, 8.129, 13.2], [4.302, 3.737, 15.352], [9.88, 2.63, 17.665], [2.167, 2.383, 15.03], [0.583, 6.538, 17.682], [7.172, 3.347, 19.476]]}, "structure_after_r2SCAN": {"cell_angstrom": [10.5, 10.5, 31.0], "elements": "O Si O O O O Si O O O Si O O O Si O O Si O Si O Si O O O Si O Si Si O Si Si O O O O Si O O O O O Si O O O O O Si Si Si Si O O O O O O O O Si O O Si Si Si O O Si O Si O Hf O O O Hf Hf Hf O O O Hf Hf O O O Hf Hf O O Hf O O O O Hf O O Hf Hf Hf O O O O O O Hf O Hf O O O O O Hf O Hf Hf O Hf O Hf O O O O O O Hf O Hf O O O O O Hf Hf O O O O O O O O Nd P P P O O O O P O Nd O O P O O O O P O O O", "tags": "10101111011001011011101010001011110111000010000100101010010000010110110022222221112212211212111112211222112221112121212121212121221122121211121111111111111111111111111111", "positions_angstrom": [[6.987, 2.724, 14.012], [9.276, 6.598, 9.127], [1.288, 10.408, 10.682], [2.996, 5.014, 5.41], [7.119, 2.073, 11.462], [7.911, 8.973, 12.867], [9.674, 5.814, 11.928], [10.122, 0.31, 12.778], [1.563, 6.036, 7.141], [8.77, 6.252, 10.625], [0.049, 0.78, 11.284], [9.256, 2.443, 7.695], [2.486, 1.594, 9.135], [8.187, 0.394, 14.516], [8.118, 1.306, 7.584], [9.158, 0.533, 10.497], [4.304, 5.66, 12.445], [5.619, 5.34, 8.681], [3.723, 0.608, 11.476], [2.785, 0.342, 10.169], [9.108, 5.195, 13.248], [3.418, 9.474, 7.664], [4.756, 3.088, 12.406], [8.483, 7.932, 8.609], [5.696, 0.733, 13.368], [4.455, 5.193, 6.113], [5.246, 6.572, 5.751], [1.819, 4.564, 6.478], [6.733, 1.197, 14.564], [4.248, 5.209, 7.771], [4.316, 0.044, 12.883], [1.063, 3.672, 10.578], [2.548, 4.127, 13.6], [0.35, 4.939, 11.247], [0.328, 7.123, 9.074], [6.714, 9.962, 10.849], [9.038, 9.902, 13.58], [2.646, 3.899, 10.984], [0.644, 3.569, 8.982], [4.739, 2.2, 7.827], [10.146, 8.079, 6.7], [4.772, 8.794, 7.088], [6.535, 8.82, 11.998], [6.522, 4.073, 8.162], [7.016, 1.912, 6.55], [3.622, 9.763, 9.267], [6.17, 6.789, 8.209], [5.0, 9.001, 12.648], [5.922, 2.996, 7.071], [5.887, 7.631, 6.836], [7.556, 0.836, 10.51], [8.675, 8.676, 7.183], [3.218, 10.272, 13.997], [8.685, 10.321, 7.232], [0.516, 2.32, 11.293], [0.257, 4.085, 6.374], [2.465, 3.141, 6.999], [10.302, 7.306, 12.381], [2.119, 8.528, 7.517], [7.323, 1.287, 8.998], [10.026, 3.853, 7.828], [3.101, 0.407, 6.931], [5.366, 3.873, 5.811], [5.756, 5.778, 11.685], [0.922, 7.451, 7.58], [6.404, 3.088, 12.53], [6.761, 4.637, 12.204], [9.201, 5.213, 8.228], [3.55, 4.181, 12.318], [5.316, 5.319, 10.209], [3.167, 1.871, 7.679], [7.318, 8.254, 6.346], [8.891, 1.674, 24.286], [7.536, 8.678, 25.747], [2.286, 5.174, 25.757], [7.536, 5.173, 25.748], [8.904, 5.173, 24.28], [6.235, 3.421, 25.386], [8.904, 8.675, 24.278], [9.562, 3.347, 16.508], [6.743, 5.474, 15.331], [2.949, 7.03, 18.161], [0.989, 6.923, 25.387], [6.241, 6.924, 25.378], [0.529, 3.669, 21.319], [7.478, -0.062, 23.797], [5.086, 1.676, 25.815], [7.856, -0.001, 21.697], [0.04, 10.331, 19.422], [2.228, 3.416, 23.806], [8.602, 7.382, 16.837], [0.982, -0.074, 25.394], [3.419, -0.004, 20.064], [8.72, -0.041, 19.889], [6.061, 0.478, 21.338], [4.93, 8.634, 18.401], [5.285, 5.036, 16.38], [-0.166, 1.674, 25.816], [4.757, 3.421, 24.002], [5.022, -0.245, 17.137], [4.613, 1.433, 20.407], [3.652, 5.174, 24.284], [-0.492, 3.421, 24.004], [5.096, 5.179, 25.806], [8.923, 5.287, 21.807], [8.814, 1.723, 22.107], [2.24, 6.926, 23.802], [4.756, -0.072, 24.002], [3.64, 1.675, 24.293], [3.839, 6.378, 15.503], [1.961, 6.579, 16.491], [3.407, 5.088, 22.163], [5.097, 8.672, 25.808], [0.949, 1.121, 20.579], [4.767, 6.926, 23.99], [3.25, 0.348, 17.068], [6.235, -0.073, 25.385], [5.132, 8.99, 15.605], [3.651, 8.676, 24.286], [-0.796, 7.09, 21.278], [2.278, 1.677, 25.775], [2.816, 6.897, 21.648], [7.479, 3.415, 23.798], [2.439, 3.403, 21.602], [-0.155, 5.177, 25.811], [1.018, 6.443, 21.094], [2.285, 8.677, 25.758], [3.357, 1.619, 22.156], [-0.492, -0.072, 24.003], [2.227, -0.062, 23.807], [9.164, 3.418, 21.067], [3.319, 8.721, 22.21], [0.983, 3.421, 25.393], [7.528, 1.676, 25.766], [2.257, 8.433, 15.81], [-0.482, 6.925, 23.994], [6.105, 1.046, 15.989], [7.491, 6.926, 23.793], [2.168, -0.174, 21.608], [3.781, 8.18, 14.543], [8.763, 8.672, 22.129], [-0.156, 8.671, 25.809], [3.63, 3.135, 20.061], [6.263, 3.609, 17.572], [4.284, 6.996, 20.208], [8.03, 1.843, 17.791], [6.412, 7.244, 11.661], [5.731, 1.333, 18.549], [8.967, 5.376, 15.498], [4.389, 7.24, 18.716], [2.612, 3.596, 15.096], [0.567, 7.707, 13.661], [0.52, 6.641, 14.751], [-0.056, 1.242, 17.66], [5.287, 6.199, 18.033], [-0.03, 8.874, 17.794], [6.761, 2.516, 18.492], [1.846, 4.584, 15.982], [1.512, 0.173, 15.836], [9.65, 3.241, 19.037], [10.177, 8.905, 14.299], [9.704, 7.518, 17.862], [9.223, 7.295, 19.326], [0.776, 9.029, 20.78], [1.962, 8.054, 13.239], [4.086, 3.574, 15.503], [9.507, 2.476, 17.73], [1.941, 2.259, 15.08], [0.201, 6.36, 17.513], [7.072, 2.916, 19.92]]}, "notes_on_the_results": {"known_limit": "Where our DFT code holds a lanthanide's 4f shell in the core, it uses pslibrary's PAW files with an added f projector. That projector was set by agreement with VASP, so a repeat in VASP isn't wholly independent. "}, "run_times": ["melt and quench of 2 cells with the learned potential PET-MAD, 64 runs (170 atoms): 2,519 to 5,143 s each on 4 vCPUs (AMD EPYC, Intel Xeon).", "r²SCAN relaxation in our DFT code, 127 runs (170 atoms): 147 to 1,183 s each on 16 vCPUs (AMD EPYC, Intel Xeon).", "HSE06 single point in our DFT code, 4 runs (170 atoms): 701 to 963 s each on 16 vCPUs (Intel Xeon).", "r²SCAN relaxation in our DFT code (170 atoms): 905 s on 16 vCPUs (Intel Xeon)."]}